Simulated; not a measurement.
{"property": "capture of carriers at a defect's level", "host": "quartz-type GeO₂", "formula": "GeO2", "space_group": "P3_121", "defect": "Hf on a site of Ge", "symbol": "Hf_Ge", "level": "(+1/0)", "series": ["Capture at the levels of Hf_Ge in quartz-type GeO₂", "Capture at the (+1/0) level of Hf_Ge in quartz-type GeO₂, alone and with a neighbouring defect", "Capture at the (+1/0) level of defects on a site of Ge in quartz-type GeO₂", "Capture at the (+1/0) level of Hf on a cation's site, in several hosts"], "method": "Every value is calculated by DFT, and not measured, in our plane-wave PAW DFT code. Each is under its method's name: the screened hybrid HSE06; DD-r²SCAN, which is r²SCAN with a share of 1/ε∞ = 0.339 of unscreened exact exchange; the middle-range hybrid HISS; or plain r²SCAN, whose gap is too narrow. The cell has 126 sites, on r²SCAN's lattice, with one mean-value k-point and smooth cutoffs centred on 510 eV (HSE06 and HISS) and 540 eV (DD-r²SCAN and r²SCAN). Each charge's start came from a search of many sites, shapes and spins in r²SCAN and HSE06, on an earlier build. HSE06 relaxed those starts. To find two states that a downhill path joins, one charge's structure is then given the other charge and relaxed. Each method relaxed both states at those spins, and followed each along the line through the minima, with closed shells kept unpolarised. Lower electronic states were searched for at both minima's structures, and not at the other points. The points take a looser SCF tolerance than the default, which moved a test's energy by under 0.2 meV. Where the carrier leaves its orbital on the defect, the difference of the two curves is extended as a straight line. Levels have Kumagai and Oba's correction (Phys. Rev. B 89, 195205), and count from that method's own band edges. The ions beyond the cell are added, as a second vibration that a point charge displaces, to the relaxation energies, Huang–Rhys factors, light, barriers and cross-sections. Cross-sections follow Alkauskas, Yan and Van de Walle (Phys. Rev. B 90, 075202), on each method's anharmonic curves. All take HSE06's electron–phonon coupling with the bands within 26 meV of the edge, uncorrected for the cell's charge, and a point charge's Sommerfeld factor at HSE06's harmonic mean mass. That analysis is by our own code. There is no spin–orbit coupling, dispersion term, vibrational entropy or narrowing of the gap by vibrations.", "lab_check": {"result": "This kind missed most of the marks that were set before it was compared with measurements. Only its levels passed. The figures are HSE06's, mostly for Si, Ge and GaN, and no gate oxide or silicon nitride was checked.", "levels": "Passed in HSE06 and DD-r²SCAN, and missed in the other two. 55 of 57 were found, and missed by 0.13 eV on average (10% of the gap), and by up to 0.67. DD-r²SCAN's missed by 0.13, HISS's by 0.18 and r²SCAN's by 0.28. Differences within a host missed by 0.14 eV, which is 90% of their mean size, though those over 0.2 eV had the right sign in 93% of pairs. The only three in oxides (Ga₂O₃ and ZnO) were all about 0.4 eV too shallow (34 to 71% of their depth). HSE06's gaps of GaN and AlN are 8% too narrow, and the other hybrids' 5 to 16% too wide. Oxides' gaps may be further off.", "relaxation_energies": "Missed. 20 were too large by 0.17 eV on average (53% of the measured mean), as an offset and not a factor, and the other hybrids' were larger still. In GaN about 0.07 eV of that comes from how the measured ones are defined. Changes within a host were good to 28%, and those over 0.1 eV had the right sign in 96% of pairs. Ten phonon energies were 37% too low, largely as they leave out the ions beyond the cell.", "light": "Missed. All 16 energies were too low, by 0.45 eV on average (17%; DD-r²SCAN's missed by 12% and HISS's by 11%) and by up to 1.3 in ZnO, though changes over 0.2 eV within a host all had the right sign. Ten widths in GaN were within 11% on average, but their order was unreliable.", "cross_sections": "Missed badly. 30 of 44 got a value. The 16 that release under three times their relaxation energy were off by a median factor of 10, and by up to 10⁵. The other 14 were off by a median factor of about 6,000, and by up to 10¹⁰ or more, nearly all too low, as were all 7 at attractive centres.", "barriers": "Missed. The cross-sections' own had a value for only 11, which missed by 0.02 eV on average, or as much as their size. Of the 16 classical barriers on the curves, 8 were under 0.1 eV, and the rest were 0.12 to 2.3 eV. So a high barrier or a small cross-section here doesn't show that the real capture is slow."}, "known_error": "A random sample, of 69 levels of 25 defects, was repeated in HSE06 in a cell about twice as large, at one k-point. In gaps over 2 eV the levels moved by 0.3% of the gap on average, the relaxation energies by 1.5% of their mean and the barriers by 5% of theirs. In narrower gaps those were 1.3%, 7% and 27%, the last mostly in a few cases. Cross-sections typically moved under twofold, but at worst by over 10⁵ (in Ge). By the later, fuller set of those repeats, about one in nine distances between the minima, and one in seven Huang–Rhys factors, moved by 10% or more. Searching 26 crossings in all coordinates changed their barriers by about 20% of their mean, and lowered 5 by over 0.1 eV. In a small cell, VASP's HSE06 repeated 172 sums of the two relaxation energies to 0.3% of their mean in the wider gaps, and to 0.5% in the narrower. In one more it ended in another electronic state, and was 55% higher. A barrier that rests on an extended curve is rough. Searching 61 defects again, with three times the random moves, found a lower state at 7 of their 183 stable charges (4%).", "definitions": "Q is the mass-weighted distance along the straight line from the higher charge's minimum (x = 0) to the lower's (x = 1). A charge's relaxation energy is its energy at the other's structure above its own minimum. Its phonon energy is from the cell's curvature along Q about that minimum, and its Huang–Rhys factor counts the phonons in its relaxation. A barrier on the curves is the least classical energy at which the two states meet, with the carrier at its band's edge. Tunnelling or a crossing off the line can make a real activation energy far lower, and a repulsive centre's field adds to it. Marcus's is (released − λ)²/4λ, for the mean relaxation energy λ, where the two are within twofold. A capture is inverted if it releases more than the final charge's relaxation energy. Light's energies are vertical ones, between the level and that band's edge. They're given where they lie in the gap and both charges keep the carrier on the defect, and don't show that it glows. A width is at half height, for a Gaussian. It takes one vibration along the line for all those in the cell, and so is narrower than they would give wherever soft and stiff ones both take part. A cross-section is for direct capture by many phonons alone, into one final structure, and is the coefficient over √(3kT/m), with the density-of-states mass. It leaves out capture through excited or hydrogen-like states, other vibrations, Auger capture and light, so a real one can be far larger. The carrier is taken to be in its band, though many oxides trap holes by themselves. A host's atom between the sites, with an empty site beside it, has sometimes just swung aside by about 1 Å, with its bonds whole. A small v is a vacancy.", "notes_with_values_in_HSE06_unless_they_name_another_method": ["Some of these results are doubtful; see the notes after them."], "band_gap_eV": {"HSE06": 5.58, "DD-r²SCAN": 7.82, "HISS": 6.91, "r²SCAN": 4.22}, "level_above_valence_band_eV": {"HSE06": 0.21, "DD-r²SCAN": 1.44, "HISS": 0.81}, "distance_between_the_minima_u½Å": {"HSE06": 2.94, "DD-r²SCAN": 3.35, "HISS": 3.47}, "longest_move_of_an_atom_Å": {"HSE06": 0.19, "DD-r²SCAN": 0.2, "HISS": 0.19}, "part_of_each_relaxation_energy_from_ions_beyond_the_cell_eV": 0.29, "states": [{"charge": 1, "net_spin_μB": 1, "structure_in_HSE06": "One Hf lies on a 4-fold site of Ge, with 4 O at 1.90 to 2.11 Å.", "relaxation_is_a_rough_one_from_an_extended_curve_in": "HSE06 and HISS", "relaxation_energy_eV": {"HSE06": 0.97, "DD-r²SCAN": 1.32, "HISS": 1.34}, "phonon_energy_meV": {"HSE06": 25, "DD-r²SCAN": 26, "HISS": 25}, "Huang_Rhys_factor": {"HSE06": 30.0, "DD-r²SCAN": 42.0, "HISS": 45.0}}, {"charge": 0, "net_spin_μB": 0, "structure_in_HSE06": "One Hf lies on a 4-fold site of Ge, with 4 O at 1.93 Å.", "relaxation_energy_eV": {"HSE06": 1.34, "DD-r²SCAN": 1.6, "HISS": 1.61}, "phonon_energy_meV": {"HSE06": 35, "DD-r²SCAN": 35, "HISS": 34}, "Huang_Rhys_factor": {"HSE06": 33.0, "DD-r²SCAN": 41.0, "HISS": 42.0}}], "electron_capture": {"reaction": "Hf_Ge(+1) + e⁻ → Hf_Ge(0)", "centre": "attractive", "energy_released_eV": {"HSE06": 5.37, "DD-r²SCAN": 6.39, "HISS": 6.1}, "barrier_on_the_curves_eV": {"DD-r²SCAN": "over 2.5", "HISS": "over 2.5"}, "Marcus's_barrier_eV": {"HSE06": "over 2.5", "DD-r²SCAN": "over 2.5", "HISS": "over 2.5"}, "emitted_light_eV": {"HSE06": 4.03, "DD-r²SCAN": 4.79, "HISS": 4.49}, "its_width_at_0_K_eV": {"HSE06": 0.58, "DD-r²SCAN": 0.6, "HISS": 0.6}, "absorbed_light_that_frees_the_carrier_eV": {"DD-r²SCAN": 7.7}, "doubts_on_the_cross_section": "In HSE06 the capture releases over three times its relaxation energy, where one vibration gives far too little, and other routes usually take over. The coupling along the line is very weak, as it is where symmetry forbids it, so other vibrations, or a band just past the edge, may carry the capture. An attractive centre often captures much faster through its hydrogen-like states.", "direct_multiphonon_cross_section_at_300_K_cm²": {"HSE06": "under 1e-24", "DD-r²SCAN": "under 1e-24", "HISS": "under 1e-24"}, "in_HSE06": {"coupling_eV_per_u½Å": 0.0015, "coupling_taken_at": "Hf_Ge(+1)", "Sommerfeld_factor_at_300_K": 18.0}}, "hole_capture": {"reaction": "Hf_Ge(0) + h⁺ → Hf_Ge(+1)", "centre": "neutral", "energy_released_eV": {"HSE06": 0.21, "DD-r²SCAN": 1.44, "HISS": 0.81}, "barrier_rests_on_an_extended_curve_in": "HSE06, DD-r²SCAN and HISS", "barrier_on_the_curves_eV": {"DD-r²SCAN": 0.0, "HISS": 0.06}, "Marcus's_barrier_eV": {"HSE06": 0.19, "DD-r²SCAN": 0.0, "HISS": 0.07}, "emitted_light_eV": {"DD-r²SCAN": 0.12}, "absorbed_light_that_frees_the_carrier_eV": {"HSE06": 1.56, "DD-r²SCAN": 3.04, "HISS": 2.42}, "doubts_on_the_cross_section": "A value over 4.2e-15 cm² passes what s-wave scattering allows at 300 K, so it only shows that the capture is very fast.", "direct_multiphonon_cross_section_at_300_K_cm²": {"HSE06": 2e-17, "DD-r²SCAN": 1.2e-14, "HISS": 1.4e-15}, "its_range_among_the_hybrids_in_decades": 2.8, "in_HSE06": {"coupling_eV_per_u½Å": 0.013, "coupling_taken_at": "Hf_Ge(+1)", "Sommerfeld_factor_at_300_K": 1.0, "coefficient_at_300_K_cm³_per_s": 7.3e-11, "cross_section_cm²": {"150 K": 1.5e-18, "450 K": 6.9e-17}, "its_activation_energy_near_300_K_eV": 0.09}}, "agreement_between_methods": {"the_level_lies": {"in the gap's lower half": "HSE06, DD-r²SCAN and HISS"}, "the_lower_barrier_on_the_curves_is": {"the hole's": "HSE06, DD-r²SCAN and HISS"}, "the_electron's_capture_is": {"inverted": "HSE06, DD-r²SCAN and HISS"}, "the_hole's_capture_is": {"not inverted": "HSE06 and HISS", "inverted": "DD-r²SCAN"}, "range_of_λ_among_the_hybrids_as_percent_of_its_mean": 23}, "atoms_in_HSE06": {"orbital_that_takes_the_carrier": "By Löwdin's projections at x = 0.5 and one k-point, which can make like atoms differ, it has 61% on O4 (mostly p) and 10% on O3 (mostly p), and 5% on the half of the atoms that is furthest from the defect.", "bonds_and_near_distances_that_change_most_Å_from_+1_to_0": ["O4–Hf1 2.108 → 1.933", "Ge1–O4 1.851 → 1.717", "Ge1–O6 1.712 → 1.744", "Ge2–O5 1.764 → 1.733", "O2–Hf1 1.902 → 1.933", "O1–Hf1 1.902 → 1.932"], "columns": "atom | place at x = 0, in Å from the defect's middle | move to x = 1, in Å | moments at x = 0 and 1, in μB | Bader charges likewise", "nearest_atoms": ["Hf1 | 0.00 0.00 0.00 | -0.06 -0.08 -0.07 | 0.00 0.00 | 2.71 2.71", "O1 | -0.75 1.63 0.64 | -0.03 -0.03 -0.06 | 0.00 0.00 | -1.29 -1.31", "O2 | 1.72 0.17 -0.80 | 0.03 -0.04 0.08 | 0.01 0.00 | -1.29 -1.31", "O3 | -0.22 -1.35 1.32 | 0.00 0.04 0.09 | 0.05 0.00 | -1.26 -1.30", "O4 | -1.13 -0.88 -1.55 | 0.07 0.04 0.01 | 0.81 0.00 | -0.75 -1.30", "O5 | -3.49 0.03 -0.60 | 0.01 0.02 -0.02 | 0.02 0.00 | -1.27 -1.30", "Ge1 | -2.88 -0.60 -2.09 | 0.19 -0.02 0.05 | 0.02 0.00 | 2.57 2.59", "O6 | -2.78 0.49 -3.40 | -0.05 -0.01 0.02 | 0.03 0.00 | -1.28 -1.30", "O7 | -0.19 -1.20 -4.28 | -0.02 -0.02 -0.05 | 0.02 0.00 | -1.29 -1.30", "Ge2 | -5.15 -0.18 -0.04 | 0.04 0.01 -0.04 | 0.00 0.00 | 2.59 2.59"]}, "curves_in_HSE06": {"columns": "x | Q in u½Å | the cell's energy in eV above its own minimum, of Hf_Ge(+1) | of Hf_Ge(0). Brackets mark a point that the curve leaves out, as one charge's electrons are changing their state there or before it, and a dash one that wasn't obtained.", "points": ["-2.10 | -6.17 | 2.585 | 7.298", "-1.51 | -4.42 | 1.382 | 5.175", "-0.96 | -2.82 | 0.587 | 3.446", "-0.47 | -1.39 | 0.146 | 2.100", "0.00 | 0.00 | 0.000 | 1.049", "0.25 | 0.73 | 0.040 | 0.616", "0.50 | 1.47 | 0.149 | 0.286", "0.75 | 2.20 | (0.280) | 0.075", "1.00 | 2.94 | (0.363) | 0.000", "1.35 | 3.95 | (0.541) | 0.159", "1.66 | 4.88 | – | 0.621", "1.98 | 5.80 | – | 1.422", "2.29 | 6.72 | – | 2.625"]}, "host_crystal": {"primitive_cell_Å": ["4.9873 0.0000 0.0000", "-2.4936 4.3191 0.0000", "0.0000 0.0000 5.6746"], "supercell_matrix": [[0, 1, -2], [2, -1, 0], [-3, -2, 0]], "nearest_image_Å": 12.4, "means_over_directions_in_r²SCAN": {"optical_permittivity": 2.95, "static_permittivity": 5.92, "mean_longitudinal_optical_phonon_meV": 88}, "masses_of_one_band_and_valley_in_HSE06": {"electron": {"density_of_states": 0.41, "harmonic_mean": 0.41}, "hole": {"density_of_states": 10.0, "harmonic_mean": 4.3}}}, "notes_on_the_results": {"notes_with_values_in_HSE06_unless_they_name_another_method": ["In DD-r²SCAN the carrier changes its orbital on the defect between the minima. The curves keep to one orbital, so barriers beyond that change are less sure.", "In r²SCAN a carrier spread over the cell on relaxing, so there are no values."]}, "run_times": ["HSE06 relaxation and search for lower electronic states in our DFT code, 3 runs (126 atoms): 20 to 28 s each on one H100.", "HSE06 in our DFT code: both charges' relaxations, the points of both curves, and the searches for lower electronic states (126 atoms): 159 s on one H100.", "HSE06 relaxation of the perfect supercell, and band edges in the primitive cell, in our DFT code (126 atoms): 12 s on one H100.", "HSE06 electron–phonon couplings with the band edges in our DFT code (126 atoms): 90 s on one H100.", "DD-r²SCAN in our DFT code: both charges' relaxations, the points of both curves, and the searches for lower electronic states (126 atoms): 283 s on one H100.", "DD-r²SCAN relaxation of the perfect supercell, and band edges in the primitive cell, in our DFT code (126 atoms): 15 s on one H100.", "HISS in our DFT code: both charges' relaxations, the points of both curves, and the searches for lower electronic states (126 atoms): 229 s on one H100.", "HISS relaxation of the perfect supercell, and band edges in the primitive cell, in our DFT code (126 atoms): 29 s on one H100.", "r²SCAN in our DFT code: both charges' relaxations, the points of both curves, and the searches for lower electronic states (126 atoms): 689 s on 32 vCPUs (AMD EPYC 9755).", "r²SCAN relaxation of the perfect supercell, and band edges in the primitive cell, in our DFT code (126 atoms): 13 s on 32 vCPUs (AMD EPYC)."]}